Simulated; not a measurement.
{"formula": "Ta2O5", "space_group": "C2/c", "property": "point defect", "of": {"defect": "Ge on Ta's site"}, "method": {"name": "HSE06 supercell at one k-point, with the atoms relaxed from where r²SCAN left them after a search in PBEsol, and corrected for its size, with r²SCAN's changes of energy in a larger supercell of 168 atoms", "program": "VASP 6.6.1, with our DFT code for the band gap and the permittivities, and pydefect 0.10.1 for the correction", "known_error": "Only two deep acceptors' levels were checked, which were 0.06 and 0.13 eV deeper than measured; those tests had no larger supercell and no relaxation in the hybrid. This method failed a later check on impurities of many sorts, though it would have passed without the cases in Ge. It missed 11 of 52 measured levels, and we allowed at most a fifth. With each missed one put at a band edge, it was off by 17% of the gap on average, and a guess of mid-gap by 24%. That leaves out 54 more, which it hadn't settled or hadn't been run for. Of the 33 in hosts other than Ge it missed 2, and was off by 9%, against that guess's 24%."}, "notes": ["Charges from +1 to −1 were calculated, in a supercell of 70 atoms whose images lie 9.7 Å apart. There, at one mean-value k-point, away from Γ, VASP relaxed 28 defect structures with PBEsol, and then, with r²SCAN, the best at each charge that the defect held. A relaxation stops, often at its first step in the second functional, once it is predicted to gain under 4 meV more in the first or 8 meV in the second, and that gain is counted. One that runs out of steps may have up to 50 meV left. The size correction (after Kumagai and Oba) uses a static permittivity of 20 to 47 by axis.", "This Ge has no valence electron left to give once the defect's charge is −1, so at +1 the further holes are on the host's atoms. Only the nearest neighbours are listed, so longer bonds may be left out.", "The remaining notes are on the crystal's structure and ground state.", "In a wide-gap oxide of Ti, V, Nb, Ta, Mo or W, the gap in r²SCAN is typically 0 to 15% below the measured edge of absorption, by our tests."], "caution": "Some of these results are doubtful; see the notes after them.", "values": {"host_band_gap_eV": 4.7, "stable_charges": [1, 0, -1], "transition_levels": [{"charges": "+1/0", "above_valence_band_eV": 0.82, "below_conduction_band_eV": 3.89}, {"charges": "0/-1", "above_valence_band_eV": 1.05, "below_conduction_band_eV": 3.65}]}, "structure": {"cell": {"a": 12.82, "b": 4.867, "c": 5.534, "beta": 103.83}, "sites": [["Ta", "8f", 0.1403, 0.2463, 0.2653], ["O", "4e", 0, 0.1032, 0.25], ["O", "8f", 0.1103, 0.4452, 0.975], ["O", "8f", 0.2049, 0.0707, 0.6276]], "relaxed_in": "r²SCAN", "starting_structure": "a calculated one from the Open Quantum Materials Database"}, "ground_state": {"method": "r²SCAN", "program": "our DFT code", "energy_above_hull_meV_per_atom": 0, "magnetic_order": "none"}, "notes_on_the_results": {"notes": ["VASP then relaxed the perfect cell and four of the defect's structures in HSE06, on the same lattice. The perfect cell's atoms moved by up to 0.04 Å, which gained 0.08 eV, and the defect's structures were given the same moves beforehand. The valence-band top is the perfect cell's highest level, moved by r²SCAN's step from its k-point to the true top. The gap of 4.70 eV is HSE06's by our DFT code on r²SCAN's structure, plus the 0.01 eV by which relaxing widened it at the cell's k-point. These values leave out spin–orbit coupling, which narrows the ground state's gap by 0.04 eV.", "With r²SCAN, VASP also relaxed the states that are stable or nearly so in a larger supercell, of 168 atoms whose images lie 12.8 Å apart, and corrected them likewise. That changed their energies by +0.08 eV at +1, −0.16 eV at 0 and +0.04 eV at −1. HSE06 wasn't run in that cell, and its energies at those charges are given the same changes. A still larger cell might move a level by up to as much again, either way.", "At a charge of 0 the larger supercell lowered the energy by 0.22 eV against the nearest other charges', so the first one was relaxed again with r²SCAN, from HSE06's structure. It ended 0.18 eV lower than before, in much the same form as the larger cell's. HSE06's own relaxation has already reached that form, so its energy at that charge is given a change of +0.02 eV instead.", "As the Fermi level rises through the gap, the defect's charge goes from +1 to 0, then −1. (+1/0) lies 0.82 eV above the valence-band top and 3.89 eV below the conduction-band bottom. (0/−1) lies 1.05 eV above the valence-band top and 3.65 eV below the conduction-band bottom.", "Counting from the valence-band top, the study from r²SCAN's energies, in HSE06's gap of 4.69 eV on r²SCAN's structure, has (+1/0) at 0.55 eV; (0/−1) at 1.04 eV.", "At a charge of −1, it has 6 O at 1.83 to 2.00 Å, where Ta had 6 O at 1.83 to 2.15 Å. At a charge of 0, with one unpaired electron and 81% of the atoms' spin on one O, it has 6 O at 1.87 to 2.00 Å, where Ta had 6 O at 1.83 to 2.15 Å. At a charge of +1, it has 6 O at 1.78 to 2.13 Å, where Ta had 6 O at 1.83 to 2.15 Å, and one O atom has moved 0.7 Å off its site, and two O have formed a bond of 1.49 Å.", "The defect's own relaxation in HSE06 gained 0.04 eV at +1, 0.47 eV at 0 and 0.01 eV at −1.", "No figures are given for its capture of an electron at a charge of 0, since the larger supercell changed the energies of the two charges, but the atoms' relaxation between them was calculated only in the smaller one.", "The charge 0 is stable by only 0.12 eV, which is within this method's error, so it may not be stable at all. In the study in r²SCAN, the last hole at a charge of +1 is bound hardly more deeply, if at all, than one that traps itself in the perfect crystal, which gains 0.51 eV with its self-interaction avoided. So it may belong or pass to the host, and that charge may not be stable. In such a compound of Ta, HSE06's gap may be too wide as well as too narrow, and the levels' depths err with it."]}, "run_times": {"this_property": ["Our DFT code, r²SCAN single point (14 atoms, 60 k-points): 4 s on 4 vCPUs (AMD EPYC).", "Our DFT code, HSE06 single point with band energies (14 atoms, 36 k-points, bands at 7 k-points): 61 s on 16 vCPUs (AMD EPYC).", "Our DFT code, r²SCAN single point with band energies (14 atoms, 120 k-points, bands at 4 k-points): 8 s on 4 vCPUs (AMD EPYC).", "Our DFT code, r²SCAN DFPT Γ-point phonons, permittivity and Born charges with their ground state (14 atoms, 60 k-points, further k-points of its own for the field's response): 23 s on 16 vCPUs (AMD EPYC).", "pydefect, finite-size charge corrections, 42 runs: 2 to 4 s each on 4 vCPUs, summing to 94 s.", "Its runs, timed or not, include those on the perfect crystal, and the semilocal search for the defect's structures."]}}